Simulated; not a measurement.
{"formula": "Ag3TaTe2Se2", "space_group": "Cmm2", "property": "surface energy and band edges", "of": {"face": "(1 1 0)", "termination": "half a plane of Ag, with Te at 1.50 Å beneath it as cut"}, "method": {"name": "r²SCAN+rVV10 on a slab, with HSE06 for the band edges that are marked so", "program": "dft", "known_error": "In our tests on ten faces, ionisation energies were on average 0.4 eV off in HSE06 and 0.8 in r²SCAN, and up to 1.1 and 1.7 too low (MgO), and seven faces' affinities 0.3 and 0.4 eV off on average, and up to 0.9 and 1.2; the surface energy is untested."}, "notes": ["The band edges are the crystal's own, and leave out the face's states in the gap.", "The cut leaves half of one plane on each side, and a face that ends in a whole plane can have very different values.", "The slab is bare and stoichiometric. A learned potential (PET-OMat) chose its cut and starting positions, from which r²SCAN+rVV10 relaxed it, with its middle held. A reconstruction may have been missed.", "The values leave out spin–orbit coupling.", "The remaining notes are on the crystal's structure and ground state.", "r²SCAN+rVV10 puts Cu's and Ag's filled d levels too high, so such a compound's gap is typically 0.6 to 1.1 eV too narrow, and can close."], "structure": {"cell": {"a": 8.58, "b": 9.116, "c": 6.233}, "sites": [["Ag", "2a", 0, 0, 0], ["Ag", "4c", 0.25, 0.25, 0.4907], ["Ta", "2a", 0, 0, 0.4968], ["Te", "4d", 0.26, 0, 0.2484], ["Se", "4e", 0, 0.2191, 0.7258]], "relaxed_in": "r²SCAN+rVV10", "starting_structure": "a calculated one, made by putting other elements into a structure from the Materials Project or the Crystallography Open Database and relaxing it with the learned potential PET-OMat", "slab": {"atoms": 48, "thickness_A": 18.7, "surface_cell": {"a": 8.83, "b": 8.83, "gamma": 89.8}}}, "values": {"surface_energy_J_per_m2": 0.41, "ionisation_energy_eV": 4.41, "electron_affinity_eV": 2.95, "ionisation_energy_hse06_eV": 4.62, "electron_affinity_hse06_eV": 2.65, "gap_at_face_eV": 1.28, "empty_surface_states_below_conduction_bottom_eV": 0.18, "tensile_surface_stress_averaged_over_directions_N_per_m": 0.1, "outer_atoms_move_out_from_slab_middle_A": {"Ag": -0.27}}, "ground_state": {"method": "r²SCAN+rVV10", "program": "dft", "energy_above_hull_meV_per_atom": 73, "magnetic_order": "none"}, "notes_on_the_results": {"notes": ["The cut breaks 2.6 Ag–Se (2.61 Å) and 2.6 Ag–Te (2.74 Å) bonds per nm², besides 2.6 Ag–Ta (3.13 Å) contacts, for the two new faces together."]}, "run_times": {"this_property": ["The learned potential PET-OMat, first guess at the structure, which DFT may not use (8 atoms): 11 s on 4 vCPUs (AMD EPYC).", "The learned potential PET-OMat, screening and relaxations of candidate slabs, 3 runs (at most 128 atoms): from 42 s (1 face) to 3.9 min (12 faces) on 16 vCPUs (AMD EPYC), summing to 6.1 min.", "r²SCAN+rVV10 single point, 12 runs: from 22 s (24 atoms, 12 k-points, cell with vacuum) to 1.8 min (32 atoms, 81 k-points, cell with vacuum) on 16 vCPUs (Intel Xeon), summing to 9.4 min.", "r²SCAN+rVV10 single point, 5 runs: from 17 s (8 atoms, 4×4×4 k-mesh) to 41 s (24 atoms, 4 k-points, cell with vacuum) on 4 vCPUs (Intel Xeon), summing to 2.4 min.", "r²SCAN+rVV10 relaxation in a fixed cell, 6 runs (cell with vacuum): from 29 s (48 atoms, 4 k-points, 5 steps) to 73 s (40 atoms, 6 k-points, 7 steps) on 16 vCPUs, summing to 4.8 min.", "r²SCAN+rVV10 single point with band energies, 3 runs (cell with vacuum): from 1.7 min (40 atoms, 12 k-points, bands at 17 k-points) to 5.0 min (48 atoms, 9 k-points, bands at 13 k-points) on 16 vCPUs (Intel Xeon), summing to 9.0 min.", "r²SCAN+rVV10 single point with band energies, 2 runs (8 atoms, bands at 1 k-point): 12 s (32 k-points) and 22 s (105 k-points) on 4 vCPUs (Intel Xeon).", "HSE06 single point with band energies (8 atoms, 105 k-points, bands at 6 k-points): 46 s on 16 vCPUs (Intel Xeon).", "HSE06 single point, 3 runs (4 k-points, cell with vacuum): from 68 s (24 atoms) to 2.2 min (48 atoms) on 16 vCPUs, summing to 5.2 min.", "Together these used 9.7 vCPU-hours.", "These runs were for 4 cuts of its faces together."]}}